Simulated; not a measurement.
{"formula": "ZnBe2Se3", "space_group": "Cc", "property": "second-order optical susceptibility", "method": {"name": "r²SCAN perturbation theory to third order, for the electrons at low frequency with the ions held", "program": "The DFT code, with our own scripts for the figures over directions", "known_error": "In our tests on 17 crystals with gaps over 1.5 eV in r²SCAN, a main entry was typically 15% from the one measured with infrared light and at worst 3 times it, in NaNO₂, and small entries were far rougher."}, "notes": ["The response has local fields but no excitons, and keeps r²SCAN's own gap, which is about 3.5 eV on its k-mesh, though a mesh can miss the band edges.", "d is half of χ⁽²⁾, in Voigt's notation with x along a, y along b and z normal to both. Symmetry, and Kleinman's at low frequency, gives the entries that aren't listed, and all change sign in the inverted crystal.", "A powder's d is Kurtz and Perry's root mean square over orientations, which ignores phase matching. The largest d is a size, without its sign.", "Miller's ratio is the powder's d over the cube of the mean linear susceptibility.", "The remaining notes are on the crystal's structure and ground state.", "The gap in r²SCAN is typically 20 to 30% too narrow, by our tests."], "structure": {"cell": {"a": 6.517, "b": 11.322, "c": 6.505, "beta": 109.1}, "sites": [["Zn", "4a", 0, 0.0863, 0], ["Be", "4a", -0.0002, 0.4167, 0.0014], ["Be", "4a", 0.002, 0.2543, 0.502], ["Se", "4a", 0.1047, 0.4183, 0.3682], ["Se", "4a", 0.1349, 0.2621, 0.8701], ["Se", "4a", 0.1394, 0.0951, 0.3934]], "relaxed_in": "r²SCAN", "starting_structure": "a calculated one from the Alexandria database"}, "values": {"powder_d_pm_per_V": 6.87, "largest_d_with_pump_and_harmonic_polarised_alike_pm_per_V": 9.64, "light_polarised_for_that_d": "at θ = 71° from z and φ = 0° from x", "d_pm_per_V": {"d33": 9.22, "d11": -6.95, "d12": 6.6, "d31": -4.73, "d32": -4.65, "d13": 0.14}, "refractive_indices_for_light_polarised": {"at θ = 39° from z and φ = 180° from x": 2.41, "along b": 2.421, "at θ = 51° from z and φ = 0° from x": 2.428}, "miller_ratio_pm_per_V": 0.06}, "ground_state": {"method": "r²SCAN", "program": "dft", "energy_above_hull_meV_per_atom": 14, "magnetic_order": "none"}, "run_times": {"this_property": ["r²SCAN DFPT Raman tensors and χ⁽²⁾ with their ground state (12 atoms, 3×3×3 k-mesh, 5×5×5 k-mesh for the density and further k-points of its own for the field's response): 7.3 min on 16 vCPUs (AMD EPYC)."]}}